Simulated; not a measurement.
{"formula": "SrIr3Si2", "space_group": "Imma", "property": "plasma frequency and Fermi velocity", "method": {"name": "r²SCAN", "program": "The DFT code and BoltzTraP2 26.3.1", "known_error": "In our tests on 28 metals, its plasma frequencies missed the measured ones by 13% in the median and were mostly too high, most of all in the magnets Fe and FeSn, at 1.7 and 2.6 times the measured."}, "notes": ["BoltzTraP2 interpolated the bands from 3564 irreducible k-points. The sums over the Fermi surface are at 300 K, without spin–orbit coupling. The plasma frequency is Drude's, unscreened. All electrons are taken to have one mean free path λ, which isn't calculated. Correlations that make electrons heavier are left out."], "values": {"plasma_frequency_eV": 4.31, "rms_fermi_velocity_1e5_m_per_s": 6.44, "resistivity_times_mean_free_path_1e-16_ohm_m2": 18.7, "lowest_plasma_frequency_eV": 2.36, "highest_plasma_frequency_eV": 6.6, "resistivity_times_mean_free_path_along_best_axis_1e-16_ohm_m2": 8.8, "resistivity_times_mean_free_path_along_worst_axis_1e-16_ohm_m2": 44.8}, "structure": {"cell": {"a": 7.093, "b": 9.892, "c": 5.685}, "sites": [["Sr", "4e", 0, 0.25, 0.7311], ["Ir", "4c", 0.25, 0.25, 0.25], ["Ir", "8f", 0.28, 0, 0], ["Si", "8h", 0, 0.0786, 0.204]], "relaxed_in": "r²SCAN", "starting_structure": "a calculated one, made by putting other elements into a structure from the Materials Project or the Crystallography Open Database and relaxing it with the learned potential PET-OMat"}, "ground_state": {"method": "r²SCAN", "program": "dft", "energy_above_hull_meV_per_atom": 0, "magnetic_order": "none"}, "notes_on_the_results": {"notes": ["The plasma frequency is 6.60 eV along a, 2.56 along b and 2.36 along c, with a root mean square of 4.31. On their own k-mesh, these sums have 0.28 states per eV and atom at the Fermi level.", "The resistivity times λ is 8.80 × 10⁻¹⁶ Ω m² along a, 40.3 along b and 44.8 along c, with a harmonic mean of 18.7."]}, "run_times": {"this_property": ["r²SCAN single point with band energies, 11 runs (12 atoms, 240 k-points): from 11 s (bands at 72 k-points) to 44 s (bands at 1,188 k-points) on 16 vCPUs (AMD EPYC), summing to 4.7 min.", "BoltzTraP2, band interpolation and Boltzmann transport, 4 runs (12 atoms, 5 bands): from 6 s (476 irreducible k-points) to 12 s (1,269 irreducible k-points) on 4 vCPUs (AMD EPYC), summing to 32 s.", "BoltzTraP2, band interpolation and Boltzmann transport (12 atoms, 5 bands, 3,564 irreducible k-points): 51 s on 32 vCPUs (Intel Xeon).", "Together these used 1.8 vCPU-hours."]}}